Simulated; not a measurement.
{"formula": "BPO4", "space_group": "I-4", "property": "lattice thermal conductivity", "of": {"temperature_K": 300}, "method": {"name": "the phonons' Boltzmann equation with three-phonon, four-phonon and isotope scattering, and wave-like tunnelling between branches, on forces from r²SCAN", "program": "The DFT code, phono3py 4.13 and FourPhonon 1.3, with our own scripts for the force constants", "known_error": "In our test of r²SCAN near 300 K on 44 crystals that are bonded in three dimensions, it lay typically 13% above single crystals' measured values and 50% above polycrystals', and one in ten was off by a factor of 2."}, "notes": ["The crystal is taken as perfectly ordered, and any mixing of its elements on one kind of site, as in a solid solution, would usually lower the conductivity, and greatly if their masses differ widely.", "The conductivity is a mean over directions, for the perfect lattice as it is at 0 K, whether or not that survives to this temperature.", "The force constants were fitted to the forces in 244 randomly displaced supercells, with Born charges found by perturbation theory with r²SCAN.", "The strongest bonds set the cubic forces' share, which says little of a loosely held atom.", "The carriers' medians are weighted by the heat that each mode carries, and that of the free path needn't be the product of the other two. These medians follow whichever modes still carry the heat, so more scattering can raise them.", "Branches are counted from the lowest at each wavevector.", "The phonons' mesh has 2,366 wavevectors, and a listed mode's share of the heat is that of all its equivalent wavevectors together. The modes nearest Γ also stand for the longer waves that the mesh misses, so their shares, and those of the lowest frequencies, depend on the mesh.", "The grains' walls are taken to scatter every phonon. The values by axis within one grain have the bulk crystal's tunnelling.", "Wavevectors q are in the reciprocal axes of the conventional cell.", "The remaining notes are on the crystal's structure and ground state.", "The gap in r²SCAN is typically 20 to 30% too narrow, by our tests."], "values": {"conductivity_W_per_m_K": 52, "conductivity_by_axis_W_per_m_K": {"a": 55, "b": 55, "c": 48}, "isotopically_pure_conductivity_W_per_m_K": 53, "conductivity_in_100_nm_grains_W_per_m_K": 30, "conductivity_by_axis_within_one_100_nm_grain_W_per_m_K": {"a": 32, "b": 32, "c": 26}, "frequency_below_which_heat_is_carried_in_100_nm_grains_cm-1": {"50%": 172, "90%": 347}, "percent_of_heat_by_the_lowest_three_branches_in_100_nm_grains": 83, "lattice_thermal_diffusivity_mm2_per_s": 26, "isochoric_heat_capacity_MJ_per_m3_K": 2.04, "heat_carriers": {"median_free_path_nm": 50, "median_speed_km_per_s": 5.4, "median_lifetime_ps": 8.9, "percent_of_heat_capacity_that_carries_half_the_heat": 4.8}, "frequency_below_which_heat_is_carried_cm-1": {"50%": 136, "90%": 291}, "percent_of_heat_by_frequency_cm-1": {"0 to 50": 12, "50 to 100": 20, "100 to 150": 26, "150 to 200": 15, "200 to 250": 11, "250 to 300": 6, "300 to 350": 3, "350 to 400": 2, "over 400": 4}, "percent_of_heat_by_branch": {"1": 22, "2": 33, "3": 35, "4": 3, "5": 3, "6": 2, "7 to 18": 3}, "modes_that_carry_the_most_heat": [{"branch": 3, "at": "q = (1/13, 0, 0)", "equivalent_wavevectors": 4, "frequency_cm-1": 44, "speed_km_per_s": 7.5, "lifetime_ps": 170, "percent_of_heat": 3.4}, {"branch": 3, "at": "q = (1/13, 0, 1/7)", "equivalent_wavevectors": 8, "frequency_cm-1": 74, "speed_km_per_s": 7.6, "lifetime_ps": 52, "percent_of_heat": 2.1}, {"branch": 3, "at": "q = (0, 0, 1/7)", "equivalent_wavevectors": 2, "frequency_cm-1": 58, "speed_km_per_s": 8.1, "lifetime_ps": 130, "percent_of_heat": 1.9}, {"branch": 2, "at": "q = (1/13, 0, 1/7)", "equivalent_wavevectors": 8, "frequency_cm-1": 47, "speed_km_per_s": 5.3, "lifetime_ps": 85, "percent_of_heat": 1.7}, {"branch": 3, "at": "q = (1/13, 1/13, 0)", "equivalent_wavevectors": 4, "frequency_cm-1": 52, "speed_km_per_s": 6.6, "lifetime_ps": 110, "percent_of_heat": 1.6}, {"branch": 2, "at": "q = (1/13, 1/13, 1/7)", "equivalent_wavevectors": 8, "frequency_cm-1": 63, "speed_km_per_s": 5.7, "lifetime_ps": 67, "percent_of_heat": 1.4}, {"branch": 2, "at": "q = (1/13, 1/13, 0)", "equivalent_wavevectors": 4, "frequency_cm-1": 48, "speed_km_per_s": 6.7, "lifetime_ps": 90, "percent_of_heat": 1.3}, {"branch": 2, "at": "q = (1/13, 0, 0)", "equivalent_wavevectors": 4, "frequency_cm-1": 31, "speed_km_per_s": 5.2, "lifetime_ps": 130, "percent_of_heat": 1.3}], "heat_capacity_weighted_anharmonic_linewidth_percent_of_frequency": 0.65, "cubic_forces_at_classical_thermal_displacements_percent_of_harmonic": 11, "four_phonon_percent_of_heat_carrying_phonons_scattering": 8, "tunnelling_percent_of_conductivity": 0}, "structure": {"cell": {"a": 4.351, "c": 6.66}, "sites": [["B", "2a", 0, 0, 0], ["P", "2c", 0, 0.5, 0.25], ["O", "8g", 0.1387, 0.2414, 0.1231]], "relaxed_in": "r²SCAN", "starting_structure": "a measured one from the Crystallography Open Database"}, "ground_state": {"method": "r²SCAN", "program": "dft", "energy_above_hull_meV_per_atom": 0, "magnetic_order": "none"}, "notes_on_the_results": {"notes": ["The conductivity would be 10% higher without four-phonon scattering, and 2% lower in the relaxation-time approximation.", "Our own correction for the longest sound waves, which phono3py's mesh samples poorly, gives 7% of the conductivity.", "By the fitted force constants, the lowest optical mode at Γ is 239 cm⁻¹, with 98% of its kinetic energy on O; and the lowest mode of the waves that double the cell, at q = (1/2, 0, 1/2), is 99 cm⁻¹, with 67% of its kinetic energy on O and 26% on P.", "A separate calculation of its harmonic spectrum, by frozen waves, found no imaginary mode at its own wavevectors."]}, "run_times": {"this_property": ["Drawing of randomly displaced supercells: 1 s on 4 vCPUs (AMD EPYC).", "r²SCAN single point, 248 runs: from 4 s (18 atoms, 12 k-points) to 10 s (30 atoms, 9 k-points) on 4 vCPUs (AMD EPYC), summing to 28 min.", "r²SCAN DFPT permittivity and Born charges with their ground state (6 atoms, 144 k-points, further k-points of its own for the field's response): 6 s on 4 vCPUs (AMD EPYC).", "phono3py and FourPhonon, phonon Boltzmann transport with three-phonon scattering and randomly sampled four-phonon processes, after a fit of force constants to given forces (6 atoms, 2,366 three-phonon q-points): 5.3 min on 16 vCPUs (Intel Xeon).", "Together these used 3.3 vCPU-hours."]}}